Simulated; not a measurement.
{"formula": "AuInTe2", "space_group": "Pbcn", "property": "effective masses", "method": {"name": "r²SCAN+rVV10 without spin–orbit coupling or phonons, as the bare bands' conductivity masses, averaged over each edge's carriers at 300 K", "program": "The DFT code and BoltzTraP2 26.3.1", "known_error": "In our tests against HSE06 with spin–orbit coupling, r²SCAN's mean masses were 8% off for the electrons of 12 semiconductors and 13% off for the holes of nine, which were mostly too light."}, "notes": ["The layers lie in the ac plane.", "A carrier's mass is the harmonic mean over directions.", "The distance to the next band is the least at one k-point, among the states within 0.1 eV of the edge.", "Spin–orbit coupling on its heavy atoms can change the masses markedly.", "Coordinates of k are in the reciprocal axes of the conventional cell.", "The remaining notes are on the crystal's structure and ground state.", "The gap in r²SCAN+rVV10 is typically 20 to 30% too narrow, by our tests.", "With spin–orbit coupling a gap in r²SCAN+rVV10 is usually too narrow, so it needn't be nearer the real one than the gap without."], "structure": {"cell": {"a": 6.305, "b": 12.98, "c": 6.225}, "sites": [["Au", "4c", 0, 0.0929, 0.25], ["In", "4c", 0, 0.7497, 0.25], ["Te", "8d", 0.2114, 0.3855, 0.041]], "relaxed_in": "r²SCAN+rVV10", "starting_structure": "a calculated one from the Open Quantum Materials Database"}, "values": {"electron_mass_mₑ": 0.43, "electron_masses_by_direction_mₑ": {"along a": 0.28, "along c": 0.4, "along b": 1.1}, "electron_mass_within_layers_mₑ": 0.33, "electron_density_of_states_mass_mₑ": 0.63, "effective_density_of_conduction_states_at_300_K_per_cm3": 1.3e+19, "conduction_bottom_at": "near k = (0, 0.17, 0)", "distance_to_the_next_conduction_band_eV": 0.09, "hole_mass_mₑ": 0.54, "hole_masses_by_direction_mₑ": {"along a": 0.41, "along c": 0.42, "along b": 1.4}, "hole_mass_within_layers_mₑ": 0.42, "hole_density_of_states_mass_mₑ": 1.9, "effective_density_of_valence_states_at_300_K_per_cm3": 6.8e+19, "valence_top_at": "Γ", "distance_to_the_next_valence_band_eV": 0.0}, "ground_state": {"method": "r²SCAN+rVV10", "program": "dft", "energy_above_hull_meV_per_atom": 9, "magnetic_order": "none"}, "run_times": {"this_property": ["r²SCAN+rVV10 single point with band energies, 6 runs (16 atoms, 18 k-points): from 9 s (bands at 27 k-points) to 39 s (bands at 320 k-points) on 16 vCPUs (AMD EPYC), summing to 2.9 min.", "BoltzTraP2, band interpolation and Boltzmann transport (16 atoms, 8 bands, 657 irreducible k-points): 13 s on 4 vCPUs (AMD EPYC).", "Together these used 48 vCPU-minutes."]}}